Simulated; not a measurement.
{"formula": "PtGeTe", "space_group": "P2_13", "property": "elastic stiffness", "method": {"name": "r²SCAN, from the stresses under strains of about 1% with the atoms relaxed, at 0 K", "program": "dft", "known_error": "In our tests of r²SCAN on semiconductors and insulators without moments, the bulk modulus was typically 6% from the measured one (167 crystals), and the shear modulus 4%, mostly too high (57). The strained cells have tetrahedra with Blöchl's correction."}, "notes": ["The constants are the independent ones, in Voigt's notation.", "The first three moduli are a polycrystal's, as Hill's means of Reuss's and Voigt's bounds, and they give the sound speeds and the Debye temperature. The hydrostatic bulk modulus is a single crystal's, in the limit of zero pressure. The minimum conductivity is Cahill's estimate of what vibrations alone would carry in the same solid fully disordered, at high temperature, and isn't the crystal's.", "An elastically stable crystal can still have unstable vibrations.", "The values leave out spin–orbit coupling."], "caution": "The crystal's structure or ground state is in some doubt; see the notes after the results.", "structure": {"cell": {"a": 6.296}, "sites": [["Pt", "4a", 0.0145, 0.0145, 0.0145], ["Ge", "4a", 0.6214, 0.6214, 0.6214], ["Te", "4a", 0.3768, 0.3768, 0.3768]], "relaxed_in": "r²SCAN", "starting_structure": "a calculated one from the Materials Project"}, "values": {"bulk_modulus_GPa": 121, "shear_modulus_GPa": 74.2, "young_modulus_GPa": 185, "poisson_ratio": 0.25, "elastically_stable": true, "elastic_constants_GPa": {"C11": 249, "C12": 57.3, "C44": 62.4}, "density_g_per_cm3": 10.5, "hydrostatic_bulk_modulus_GPa": 121, "bulk_modulus_bounds_GPa": [121, 121], "shear_modulus_bounds_GPa": [72.6, 75.8], "universal_anisotropy_index": 0.22, "bulk_over_shear_modulus": 1.63, "young_moduli_along_x_y_z_GPa": [228, 228, 228], "linear_compressibilities_along_x_y_z_per_TPa": [2.75, 2.75, 2.75], "longitudinal_sound_speed_km_per_s": 4.58, "transverse_sound_speed_km_per_s": 2.66, "mean_sound_speed_km_per_s": 2.95, "debye_temperature_K": 319, "minimum_lattice_thermal_conductivity_W_per_m_K": 0.73}, "ground_state": {"method": "r²SCAN", "program": "dft", "energy_above_hull_meV_per_atom": 29, "magnetic_order": "none"}, "notes_on_the_results": {"notes": ["The remaining notes are on the crystal's structure and ground state.", "The crystal lies 29 meV per atom above another structure of this formula, one built by analogy with a form of PtSiTe, in space group Pbca.", "Without spin–orbit coupling, a narrow gap in r²SCAN of a compound of Sb, Te, Hg or Tl can be too wide as well as too narrow."]}, "run_times": {"this_property": ["r²SCAN relaxation in a fixed cell for the elastic constants, 2 runs (12 atoms, 11×11×11 k-mesh, 4 steps): 75 to 77 s each on 16 vCPUs (AMD EPYC)."]}}